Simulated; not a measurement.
{"formula": "La2Co2SiC", "space_group": "Immm", "property": "relaxed structure and formation energy", "method": {"name": "r²SCAN", "program": "dft", "known_error": "On magnetic metals in our tests, it missed measured formation enthalpies by 0.08 eV per atom and volumes by 2% on average. Its competing phases and elements may have used one too. Put on one zero, their energies agreed within 0.13 meV per atom in nine of ten, but about one magnetic run in fifty ended in another state."}, "notes": ["A learned potential took the relaxation's first steps, and DFT finished it. No distortion of lower symmetry was looked for, except any that an order of spins or orbitals brings, so the crystal may be unstable against one.", "The hull is built from a list of measured and predicted phases of these elements, in the same method. Most of those were relaxed by a learned potential and then loosely by DFT, which in a few left the potential's cell as it was.", "In our tests the cohesive energies of 22 transition metals missed by 0.4 eV per atom on average, and a compound carries its elements' errors in proportion.", "The states at the Fermi level are averaged over about 0.1 eV.", "Our list of phases has no other structure of this formula, so none was compared.", "r²SCAN puts the magnetic metals Cr, Fe and Co too low in energy beside many of their compounds, so one that has been made can seem unstable, most of all where that element is among its competing phases. In our tests, the formation energies of CoSb, Co₂P, Zr₂Co, HfCo₂, FeGe, FeSi and Cr₃Si lay about 0.1 to 0.2 eV per atom above measured ones, but those of Pt's alloys with Cr or Fe (CrPt₃, FePt, FePt₃ and Fe₃Pt) lay about as far below.", "r²SCAN can give a metal moments that are too large, or that the real one lacks, and can choose the wrong order."], "structure": {"cell": {"a": 4.019, "b": 5.975, "c": 9.189}, "sites": [["La", "4i", 0, 0, 0.3102], ["Co", "4g", 0, 0.2035, 0], ["Si", "2b", 0, 0.5, 0.5], ["C", "2d", 0.5, 0, 0.5]], "relaxed_in": "r²SCAN", "before_relaxation": {"source": "a guess, made by putting other elements into another crystal's structure, and relaxing or resizing it with learned potentials", "space_group": "Immm", "cell": {"a": 4.039, "b": 5.915, "c": 9.108}, "sites": [["La", "4i", 0, 0, 0.3128], ["Co", "4g", 0, 0.2037, 0], ["Si", "2b", 0, 0.5, 0.5], ["C", "2d", 0.5, 0, 0.5]]}}, "values": {"formation_energy_eV_per_atom": -0.429, "energy_above_hull_meV_per_atom": 6, "cohesive_energy_eV_per_atom": 5.36, "band_gap_eV": 0.0, "states_at_fermi_level_per_eV_per_atom": 0.56, "unenhanced_sommerfeld_coefficient_mJ_per_K2_per_mol_of_atoms": 1.33, "density_g_per_cm3": 6.56, "volume_Å3_per_atom": 18.39, "magnetic_order": "antiferromagnetic", "kind_of_order_is_decided_in_this_method": true, "net_moment_μB_per_formula_unit": 0.0, "dimensions_of_bonding": 3, "is_polar": false, "nearest_neighbours_Å": {"Co–C": 1.77, "Co–Si": 2.35, "La–C": 2.66}, "neighbours": {"La": "2 C at 2.66 Å (98° apart), 6 Co (2 at 3.10 and 4 at 3.20 Å), 4 Si (2 at 3.46 and 2 at 3.49 Å) and 5 La (1 at 3.49 and 4 at 3.77 Å)", "Co": "1 C at 1.77 Å, 2 Si at 2.35 Å, 1 Co at 2.43 Å and 6 La (2 at 3.10 and 4 at 3.20 Å)", "Si": "4 Co at 2.35 Å and 8 La (4 at 3.46 and 4 at 3.49 Å)", "C": "2 Co at 1.77 Å (180° apart) and 4 La at 2.66 Å [CCo₂La₄ octahedron, angles 82 to 98°]"}, "lowest_mixture_of_other_formulas": [{"formula": "LaCoSi", "space_group": "P4/nmm", "share_of_atoms": 0.5, "formation_energy_eV_per_atom": -0.642, "structure_is_from": "the Materials Project"}, {"formula": "LaCoC2", "space_group": "Cc", "share_of_atoms": 0.333, "formation_energy_eV_per_atom": -0.307, "structure_is_from": "the Materials Project"}, {"formula": "LaCo", "space_group": "P6_3/mmc", "share_of_atoms": 0.167, "formation_energy_eV_per_atom": -0.07, "structure_is_from": "our own calculations"}], "energy_above_that_mixture_meV_per_atom": 6}, "notes_on_the_results": {"notes": ["The formation energy is relative to double hcp La, ferromagnetic fcc Co (lower in r²SCAN than its usual form), diamond Si and graphite.", "The relaxed crystal is itself among the listed phases, one built by analogy with a form of Pr₂Co₂SiC."]}, "run_times": {"relaxation_and_ground_state": ["The learned potential PET-OMat, first guess at the structure, which DFT may not use (6 atoms): 9 s on 4 vCPUs (Intel Xeon).", "r²SCAN single point, 5 runs (6 atoms): from 12 s (576 k-points, light settings) to 44 s (576 k-points, spin-polarised, light settings) on 4 vCPUs (AMD EPYC), summing to 1.9 min.", "r²SCAN single point, 11 runs (spin-polarised): from 10 s (12 atoms, 288 k-points, light settings) to 30 s (12 atoms, 432 k-points) on 16 vCPUs, summing to 3.1 min.", "r²SCAN relaxation, 2 runs (spin-polarised): 19 s (6 atoms, 360 k-points, 6 steps) and 22 s (12 atoms, 175 k-points, 5 steps) on 16 vCPUs (AMD EPYC).", "r²SCAN single point with band energies (12 atoms, 432 k-points, bands at 298 k-points, spin-polarised): 45 s on 16 vCPUs (AMD EPYC).", "Together these used 80 vCPU-minutes."]}}